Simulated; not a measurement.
{"fragment": "RhCl2", "formula": "RhCl2", "covered_by": "CH*, 8 in the cell, or 7.9 a nm²", "face": "RhAl(110)", "about": "Part of a network of reactions for the thermal atomic layer deposition of RhAl on itself. The slab was cut from the crystal at rev-vdW-DF2's lattice (a = 2.990 Å), and is 6.4 Å thick, with its lowest 50% of atoms held and Al and Rh outermost. In rev-vdW-DF2 it had the lowest surface energy of 8 endings of 5 low-index faces that aren't polar, each in its smallest cell, at chemical potentials midway between those of the film's equilibria with its two neighbouring solids. In rev-vdW-DF2's tests of this slab with Cl, CO and an adatom, a finer k-mesh than the energies' moved an energy of adsorption by up to 0.04 eV (2.3%), a wider cell (where the site was the same) by 0.009 eV (0.5%), and more held layers by 0.06 eV (3.7%), where the percentages are of those energies' mean size.", "method": "Plane-wave PAW DFT in our DFT code. rev-vdW-DF2 made the structures and vibrations, from starts that learned potentials proposed, and r²SCAN+rVV10, optB88-vdW and RPBE are single points on those structures. optB88-vdW is close kin to rev-vdW-DF2, so their agreement shows little. RPBE has no dispersion, so it binds large fragments too weakly, to the slab and to each other. A star marks what is adsorbed. Energies are electronic, with no zero-point energy unless they say so. PET-MAD ran with D3 dispersion. The slab is Al32Rh32, with its lowest 32 atoms held, in a cell of 1.01 nm² by 22.5 Å, with a dipole correction. Its k-mesh is 2×2 shifted for structures and 3×3 for energies, which are extrapolated from a Gaussian smearing of 0.2 eV. Each energy had a search for lower electronic states. rev-vdW-DF2's also tested for a magnet, and the other methods have spin only where it found one. In a bond or a structure the slab's atoms are marked (s) and the layer's (l), and z is from the slab's highest atom under the layer alone. Atoms count as bonded within 1.22 times the sum of their covalent radii plus 0.1 Å, and hollows of different stacking aren't told apart. Wavenumbers are with the slab held still, so by the reduced mass the stretch of a bond to one of its atoms is too low, by up to about half where that atom is much the lighter. The layer is held still too, so the stretch of a heavy atom's bond to one of its light atoms can be several times too low. The layer's copies are spectators, and whatever the equation names is added to them. Every structure has that same count, which stay whole on the slab but are arranged anew, and its energy is taken against the layer alone, as its own search arranged it, which needn't be the lowest way. What is added can squeeze the spectators into the rest of a small cell, which can cost more than on a wide face at this coverage. Only a metal atom that is added, bare or in a complex, may bond to spectators, and not if one of its ligands is their like. Any other bond to one counts as another species, and so as another step. Whether such a layer would form, or last at a process's temperature, isn't tested here.", "the_layer_alone_in_rev-vdW-DF2": {"copies_by_their_bonds": {"C to 1 Al and 2 Rh": 6, "C to 2 Al and 2 Rh": 2}}, "known_errors": ["Against 9 binding energies of H, O and small molecules on Ru, Rh and Ir, derived from measurements, the mean absolute error was 0.33 eV (29% of the mean size) in rev-vdW-DF2, 0.49 (43%) in r²SCAN+rVV10, 0.33 (29%) in optB88-vdW and 0.29 (25%) in RPBE. In rev-vdW-DF2, all of them were too strong. RPBE's error is mostly that of NH₃ and two alkanes, which it binds too weakly or not at all. In rev-vdW-DF2, 7 differences between them of over 0.2 eV (0.61 on average) were 25% off, and 100% had the right sign. So rev-vdW-DF2 missed our pass mark (0.2 eV and 25%, with differences under 50% off and 85% right in sign). Trends between faces are barely tested. No measured case had a halogen, a precursor or a large ligand, or was on Mo or a compound.", "In all 26 whole reactions that were checked against tabulated enthalpies (of metal halides, carbonyls and RuO₄), all four methods put the way from the gaseous precursor to the film too far uphill, by a mean 1.6 to 1.9 eV a molecule (47% to 57% of the mean size). Their spread doesn't show this error, and how it's shared among the steps is unknown.", "That check is of clean faces. Among spectators only two values were checked, water's binding among O on Ru and CO's barrier to burning among O on Rh (with 0.44 of a layer, against the measured 0.5), and the mean absolute error was 0.18 eV (20% of the mean size) in rev-vdW-DF2, 0.33 (37%) in r²SCAN+rVV10, 0.18 (21%) in optB88-vdW and 0.27 (30%) in RPBE. These are too few for a pass.", "A lower arrangement may exist. A fragment that is no step's reactant has seldom had such a start.", "Of 161 random states and tops on covered faces, a search twice as long from another seed found one lower by over 0.1 eV for 29 (18%), by 1.12 eV at most, and only a higher one for 25. It found one for 1 of the 2 that had none.", "In 14 random cases with no spin in the narrower cells, VASP's r²SCAN+rVV10 gave the saddles' heights over their two ends within 0.008 eV of this program's on average (1.0% of their mean size), and 0.04 eV at worst."], "search": "The learned potential PET-MAD relaxed 128 starts, and then 96 changes to the lowest. Some were set aside, as two spectators came within bonding distance (55 starts); it broke up (5 starts); a spectator broke up (1 start). Another learned potential relaxed the lowest again. DFT relaxed 2 of the proposed structures.", "reaction": "Rh(solid) + 2 HCl(g) → RhCl2* + H2(g)", "its_energy_eV": {"covered": {"rev-vdW-DF2": -2.87, "r²SCAN+rVV10": -3.16, "optB88-vdW": -3.08, "RPBE": -2.31, "range": "0.85 eV, 30% of their mean size (0.29 eV without RPBE)", "signs": "agree"}, "clean": {"rev-vdW-DF2": -1.64, "r²SCAN+rVV10": -1.85, "optB88-vdW": -1.78, "RPBE": -0.96}}, "rise_from_the_clean_face_eV": {"rev-vdW-DF2": -1.23, "r²SCAN+rVV10": -1.31, "optB88-vdW": -1.3, "RPBE": -1.35, "range": "0.12 eV, 9% of their mean size (0.08 eV without RPBE)", "signs": "agree"}, "in_rev-vdW-DF2": {"bonded": "Rh to 3 Al and 2 Rh; Cl to 1 Al (×2); Rh to a spectator's C", "bonded_on_the_clean_face": "Rh to 2 Al and 2 Rh; Cl to 1 Rh (×2)", "bonds_to_the_slab_Å": {"Rh1–Al(s)": [2.42, 2.65, 2.73], "Rh1–Rh(s)": [2.75, 2.78], "Cl2–Al(s)": [2.29], "Cl3–Al(s)": [2.31]}, "own_bonds_Å": {"Rh1–Cl2": 2.45, "Rh1–Cl3": 2.42}, "bader_charge_e": -1.62, "bader_charges_e": {"Rh1": -0.28, "Cl2": -0.68, "Cl3": -0.66}, "work_function_eV": {"the_layer_alone": 4.37, "with_it": 4.97}, "to_the_nearest_spectators_Å": ["Rh1–C(l) 1.91", "Cl3–H(l) 3.02", "Cl2–H(l) 3.04"], "structure_Å": "Rh1 0.00 0.00 1.44; Cl2 1.81 0.87 2.84; Cl3 -0.41 -1.96 2.80; Al(s) -0.62 -2.42 0.54; Al(s) 2.22 1.38 0.64; Al(s) 0.77 -0.45 -0.81; Rh(s) -1.80 -0.34 -0.65; Rh(s) -0.17 1.94 -0.50; C(l) -1.49 1.04 0.83; H(l) 1.11 -4.33 1.71; H(l) 4.58 0.42 1.67"}, "doubts": ["Some of these results are doubtful; see the notes after them."], "notes_on_the_results": {"doubts": ["RhCl2*, with the layer, moves an atom of the slab by about 1.45 Å, so it doesn't simply lie on the face as that was cut."]}, "run_times": ["a search for a fragment's layers with the learned potential PET-MAD (96 atoms): 1,842 s on 16 vCPUs (AMD EPYC).", "anneals by molecular dynamics, and relaxations with a learned potential, and not DFT (80 atoms): 97 s on one shared H100.", "relaxations with a learned potential, and not DFT, 2 runs (80 to 83 atoms): 1 to 2 s each on one shared H100.", "rev-vdW-DF2 relaxation of a slab in our DFT code, 7 runs (80 to 83 atoms): 60 to 247 s each on 16 vCPUs (AMD EPYC, Intel Xeon).", "rev-vdW-DF2 single point on a slab in our DFT code, with a search for lower electronic states, 3 runs (80 to 83 atoms): 18 to 262 s each on 16 vCPUs (AMD EPYC, Intel Xeon).", "a search for a fragment's poses with the learned potential PET-MAD (67 atoms): 175 s on 16 vCPUs (AMD EPYC).", "a search for a fragment's poses among spectators with the learned potential PET-MAD (83 atoms): 525 s on 16 vCPUs (Intel Xeon).", "r²SCAN+rVV10 single point on a slab in our DFT code, with a search for lower electronic states, 2 runs (80 to 83 atoms): 102 to 108 s each on 16 vCPUs (AMD EPYC).", "optB88-vdW single point on a slab in our DFT code, with a search for lower electronic states, 2 runs (80 to 83 atoms): 48 to 73 s each on 16 vCPUs (Intel Xeon).", "RPBE single point on a slab in our DFT code, with a search for lower electronic states, 2 runs (80 to 83 atoms): 19 to 42 s each on 16 vCPUs (AMD EPYC).", "rev-vdW-DF2 force constants of an adsorbate by finite differences in our DFT code (83 atoms): 172 s on 16 vCPUs (AMD EPYC)."]}